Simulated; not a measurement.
{"formula": "YMgPd4Ga2", "space_group": "R-3m", "property": "plasma frequency and Fermi velocity", "method": {"name": "r²SCAN", "program": "The DFT code and BoltzTraP2 26.3.1", "known_error": "In our tests on 28 metals, its plasma frequencies missed the measured ones by 13% in the median and were mostly too high, most of all in the magnets Fe and FeSn, at 1.7 and 2.6 times the measured."}, "notes": ["BoltzTraP2 interpolated the bands from 1248 irreducible k-points. The sums over the Fermi surface are at 300 K, without spin–orbit coupling. The plasma frequency is Drude's, unscreened. All electrons are taken to have one mean free path λ, which isn't calculated. Correlations that make electrons heavier are left out."], "structure": {"cell": {"a": 4.384, "c": 24.097}, "sites": [["Y", "3a", 0, 0, 0], ["Mg", "3b", 0, 0, 0.5], ["Pd", "6c", 0, 0, 0.1273], ["Pd", "6c", 0, 0, 0.395], ["Ga", "6c", 0, 0, 0.2435]], "relaxed_in": "r²SCAN", "starting_structure": "a calculated one from the Alexandria database"}, "values": {"plasma_frequency_eV": 5.98, "rms_fermi_velocity_1e5_m_per_s": 7.62, "resistivity_times_mean_free_path_1e-16_ohm_m2": 11.1, "lowest_plasma_frequency_eV": 5.15, "highest_plasma_frequency_eV": 6.36, "resistivity_times_mean_free_path_along_best_axis_1e-16_ohm_m2": 9.8, "resistivity_times_mean_free_path_along_worst_axis_1e-16_ohm_m2": 14.9}, "ground_state": {"method": "r²SCAN", "program": "dft", "energy_above_hull_meV_per_atom": 59, "magnetic_order": "none"}, "notes_on_the_results": {"notes": ["The plasma frequency is 6.36 eV in the ab plane and 5.15 along c, with a root mean square of 5.98. On their own k-mesh, these sums have 0.39 states per eV and atom at the Fermi level.", "The resistivity times λ is 9.80 × 10⁻¹⁶ Ω m² in the ab plane and 14.9 along c, with a harmonic mean of 11.1."]}, "run_times": {"this_property": ["r²SCAN single point with band energies (8 atoms, 392 k-points, bands at 66 k-points): 18 s on 4 vCPUs (AMD EPYC).", "r²SCAN single point with band energies, 6 runs (8 atoms, 392 k-points): from 11 s (bands at 169 k-points) to 32 s (bands at 1,248 k-points) on 16 vCPUs (AMD EPYC), summing to 1.7 min.", "BoltzTraP2, band interpolation and Boltzmann transport, 4 runs (8 atoms, 5 bands): from 14 s (169 irreducible k-points) to 28 s (1,248 irreducible k-points) on 4 vCPUs (AMD EPYC), summing to 73 s.", "Together these used 33 vCPU-minutes."]}}